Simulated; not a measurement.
{"subject": "Si with In on 0.781% of the Si sites (3.9×10²⁰ cm⁻³)", "series": ["Dopants on 0.781% of the Si sites of Si (3.9×10²⁰ cm⁻³)", "In in Si"], "host": {"name": "Si", "space_group": "Fd-3m", "conventional_vectors_ang": {"a": [5.444, 0.0, 0.0], "b": [0.0, 5.444, 0.0], "c": [0.0, 0.0, 5.444]}, "about": "Its lattice was relaxed beforehand in our DFT code, with r²SCAN.", "conduction_edge_at": "0.83 of the way from Γ to X", "valence_edge_at": "Γ"}, "cell": {"about": "One neutral dopant in a periodic cell with the undoped lattice, so the dopants form an ordered array, all of them substitutional, with no pairs, clusters or compensating defects. It doesn't show whether so much can be dissolved, or how much of it would be active in a real sample. In particular, one neutral dopant can't form a negative DX centre by taking another's electron.", "formula": "Si127In", "nearest_dopants_apart_ang": 15.4, "vectors_ang": [[0.0, 10.889, 10.889], [10.889, 0.0, 10.889], [10.889, 10.889, 0.0]]}, "structure": {"method": "r²SCAN in VASP 6.6.1 (our patched build), on a k-mesh of 3×3×3, through Γ, with our own optimiser. PBEsol first relaxed 6 starts with no symmetry in a cell of 64 atoms: the dopant on its site, with its neighbours moved out or in, with a bond broken in either of two ways, and shaken. r²SCAN then relaxed the lowest few there, each with the symmetry that it nearly had, and the best once more with no symmetry and a bond stretched. The lowest, and up to three others that might be lower at this concentration, were then relaxed in this cell. A form with less symmetry is taken only if it's lower by about 0.03 eV. In r²SCAN, a dopant whose valence differs from the replaced atom's began with a moment, and unless one is given lost it, or was lower without it. A hybrid's own relaxation, which wasn't run, might trap a carrier that this leaves free.", "site": "Si site, beside 4 Si", "point_group": "-43m", "keeps_the_site's_symmetry": true, "dopant's_move_ang": 0.0, "bonds_ang": ["Si 2.518", "Si 2.518", "Si 2.518", "Si 2.518"], "the_replaced_atom's_bonds_ang": ["Si 2.357", "Si 2.357", "Si 2.357", "Si 2.357"], "atoms_near_the_dopant_ang": ["In 0.000 0.000 0.000", "Si -1.454 1.454 1.454", "Si 1.454 -1.454 1.454", "Si -1.454 -1.454 -1.454", "Si 1.454 1.454 -1.454", "Si 2.746 2.746 -0.010", "Si -2.746 -2.745 -0.010", "Si 2.746 -0.010 2.745", "Si 0.010 -2.745 2.745", "Si -2.746 -0.010 -2.745", "Si 0.010 2.746 -2.745", "Si -0.010 2.746 2.745", "Si -2.746 0.010 2.745", "Si -2.746 2.746 0.010", "Si -0.010 -2.745 -2.745", "Si 2.746 0.010 -2.746", "Si 2.746 -2.745 0.010"]}, "lattice_strain": {"method": "r²SCAN in VASP 6.6.1 (our patched build): the doped cell's stress, less the undoped cell's and corrected for the plane waves' cutoff and the forces left on its atoms, over the host's stiffness. This is the strain that would free the cell, to first order, averaged over the dopant's orientations. It includes the free carriers' own effect. The bands below are at the undoped lattice, and the gap's further change is the undoped host's under this strain, in r²SCAN.", "known_error": "Against measured lattices, for 17 dopants in Si, Ge, diamond, GaAs, GaSb and two oxides, the median error in the strain over the dopants' density was 0.25 Å³, or 9%, with every sign right, which passed our check. In those oxides, Nb's in SrTiO₃ was 1% too large, and Sn's in In₂O₃ 37% too small. It has no layered host.", "mean_linear_strain_percent": 0.153, "linear_strain_over_the_dopants'_density_ang3": 3.95, "gap's_further_change_eV": 0.008}, "bands": {"method": "Each method is a self-consistent run in VASP 6.6.1 (our patched build) on the structure above, with a Gaussian smearing of 0.08 eV and no spin–orbit coupling. Our own script unfolds its orbitals by projecting them on the host's Bloch states. A doped cell's band edge is where most of the weight of the host's edge state has gone, so the dopant's own states may lie in the gap beyond it. Where the dopant splits degenerate states, an edge or valley is the mean of those that fold onto one k-point of the cell. Changes are from the same cell with no dopant, and an edge's own shift is against the mean potential at the cores of the host's atoms beyond the dopant's neighbours. A share on an atom is that of the weight within all the atoms' spheres. Carriers count as free where over half of their orbital (or 35%, if that gives a whole number of them) lies on the host's few states nearest the edge, or nearly all on its nearest dozen, and the edge itself holds some. Two filled orbitals that share one such state evenly count as one. The plane waves reach 330 eV, with the PAW files In_d_GW and Si_GW. The undoped host's Fermi surface for that many carriers comes from fine k-meshes of its primitive cell, in the same method, at 0 K, and gives the rigid bands' values. The unfolded band's shift and slope at 4 pairs of k-points then give the values with the dopant, and those with the same carriers in a uniform background in its place. Those points lie away from the array's Bragg planes, on HSE06's surface for the nearest of 0.5, 1, 2 or 3 carriers in the cell. An ordered array also slows an orbital just by mixing in the host's states that it folds nearby, as a random alloy wouldn't. So the slope is divided by that which the same mixture of up to 14 of the nearest would have in the rigid bands. The Fermi level and the edges keep the array's repulsion between those states, except among nearly level ones, whose mean is taken. The optical mass is ne²/ε₀ωp², with ωp unscreened, so a measured plasma edge lies lower by about √ε∞. It has no enhancement by phonons. None of these functionals has the carriers' dynamical screening, which narrows a real doped crystal's gap, and only the hybrid has part of their exchange.", "known_error": "The masses missed our check against measured plasma energies: for 10 pairs of host and dopant, HSE06's median error was 32%, and the meta-GGAs' 19 to 34%. In HSE06, Mo in In₂O₃ got no mass, and counts as a miss. P in Ge was within 1%, Sn in In₂O₃ about 10% too light, C in GaAs 45% too heavy, and Nb in SrTiO₃ 65% too light. Two labs' masses for Al in ZnO themselves differ by a factor of 1.8. The rise of the absorption edge, or of the Fermi level over the valence edge, missed our check: for 10 donors in oxides and GaN, HSE06's was always above the measured one, by a median of 0.24 eV, or 82%, and the meta-GGAs' by 0.23 to 0.29 eV. It had the right order in 39 of the 41 pairs of one lab's samples that differ by over 0.05 eV. The gap's narrowing by carriers missed our check: for Si in β-Ga₂O₃ and Zn in GaAs, HSE06 gave only about 12% of that inferred from measurements, and the meta-GGAs about 5%. In our tests on F in ZnO and Al in Si, a cutoff of 620 eV with finer grids moved the meta-GGAs' change of gap, Fermi level and mass by at most 1%. For Al in 54 atoms of Si, a finer k-mesh moved HSE06's by 3%, 1% and under 1%. The array's shape matters. For 147 dopants in two shapes of cell, scaled to one concentration, r²SCAN's change of gap differed by a median of 0.012 eV (28% of it), and for one in ten by over 0.04 eV, or more than its own size. Between two shapes of cell, for 120 donors and acceptors in r²SCAN, the dopant's effect on the Fermi level differed by a median of 0.006 eV (2% of its depth), and for one in ten by over 0.04 eV (9%). Its effect on the mass differed by under 4% of the mass for nine in ten.", "HSE06, a screened hybrid": {"k_mesh": "2×2×2, through Γ", "spin": "It was run without spin.", "outcome": "Each dopant gives 1 free hole to the host's valence band, or 3.9×10²⁰ cm⁻³.", "undoped_gap_eV": 1.143, "gap_change_eV": -0.148, "conduction_edge": {"shift_eV": 0.024, "weight_kept_percent": 99, "on_the_dopant_percent": 0.7}, "valence_edge": {"shift_eV": 0.172, "weight_kept_percent": 76, "on_the_dopant_percent": 8.2, "split_between": [{"shift_eV": -0.349, "weight_percent": 22}, {"shift_eV": 0.172, "weight_percent": 76}]}, "free_holes": {"with_the_dopant": {"fermi_level_below_the_valence_edge_eV": 0.156, "fermi_level_below_the_conduction_edge_eV": 1.151, "optical_mass_in_electron_masses": 0.386, "unscreened_plasma_energy_eV": 1.18}, "undoped_in_a_uniform_background": {"gap_change_eV": -0.006, "fermi_level_below_the_valence_edge_eV": 0.165, "optical_mass_in_electron_masses": 0.341, "unscreened_plasma_energy_eV": 1.25}, "undoped_with_rigid_bands": {"fermi_level_below_the_valence_edge_eV": 0.162, "optical_mass_in_electron_masses": 0.343, "unscreened_plasma_energy_eV": 1.25, "states_at_the_fermi_level_per_eV_cm3": 3.7e+21}}, "band_at_the_fermi_surface": {"slope_over_the_undoped_band's": 0.89, "at_each_pair_of_k_points": [0.91, 0.89, 0.89, 0.88], "with_only_the_seven_nearest_put_down_to_the_array": 0.9, "with_the_array's_own_slowing": 0.77, "weight_kept_percent": 68, "on_the_dopant_percent": 9.1, "mostly_in_its_shell": "p", "on_the_replaced_atom_when_undoped_percent": 0.8}, "notes": ["The mass with the dopant is rough, and may change much with the cell, since the band keeps only 68% of its weight at the sampled k-points."]}, "r²SCAN, a meta-GGA": {"k_mesh": "5×5×5, through Γ", "spin": "It was started with a moment, and lost it.", "outcome": "Each dopant gives 1 free hole to the host's valence band, or 3.9×10²⁰ cm⁻³.", "undoped_gap_eV": 0.779, "gap_change_eV": -0.118, "conduction_edge": {"shift_eV": 0.025, "weight_kept_percent": 99, "on_the_dopant_percent": 0.7}, "valence_edge": {"shift_eV": 0.143, "weight_kept_percent": 79, "on_the_dopant_percent": 7.9, "split_between": [{"shift_eV": -0.362, "weight_percent": 20}, {"shift_eV": 0.143, "weight_percent": 79}]}, "free_holes": {"with_the_dopant": {"fermi_level_below_the_valence_edge_eV": 0.156, "fermi_level_below_the_conduction_edge_eV": 0.817, "optical_mass_in_electron_masses": 0.375, "unscreened_plasma_energy_eV": 1.19}, "undoped_in_a_uniform_background": {"gap_change_eV": 0.008, "fermi_level_below_the_valence_edge_eV": 0.164, "optical_mass_in_electron_masses": 0.336, "unscreened_plasma_energy_eV": 1.26}, "undoped_with_rigid_bands": {"fermi_level_below_the_valence_edge_eV": 0.164, "optical_mass_in_electron_masses": 0.336, "unscreened_plasma_energy_eV": 1.26, "states_at_the_fermi_level_per_eV_cm3": 3.6e+21}, "rigid_bands'_change_with_spin_orbit_coupling": {"fermi_level's_depth_eV": 0.015, "optical_mass_percent": 3}}, "band_at_the_fermi_surface": {"slope_over_the_undoped_band's": 0.9, "at_each_pair_of_k_points": [0.91, 0.89, 0.89, 0.89], "with_only_the_seven_nearest_put_down_to_the_array": 0.9, "with_the_array's_own_slowing": 0.79, "weight_kept_percent": 71, "on_the_dopant_percent": 8.8, "mostly_in_its_shell": "p", "on_the_replaced_atom_when_undoped_percent": 0.8}}, "TASK, a meta-GGA made for band gaps": {"k_mesh": "5×5×5, through Γ", "spin": "It was started with a moment, and lost it.", "outcome": "Each dopant gives 1 free hole to the host's valence band, or 3.9×10²⁰ cm⁻³.", "undoped_gap_eV": 1.024, "gap_change_eV": -0.123, "conduction_edge": {"shift_eV": 0.027, "weight_kept_percent": 98, "on_the_dopant_percent": 0.6}, "valence_edge": {"shift_eV": 0.15, "weight_kept_percent": 81, "on_the_dopant_percent": 7.3, "split_between": [{"shift_eV": -0.427, "weight_percent": 18}, {"shift_eV": 0.15, "weight_percent": 81}]}, "free_holes": {"with_the_dopant": {"fermi_level_below_the_valence_edge_eV": 0.175, "fermi_level_below_the_conduction_edge_eV": 1.077, "optical_mass_in_electron_masses": 0.341, "unscreened_plasma_energy_eV": 1.25}, "undoped_in_a_uniform_background": {"gap_change_eV": 0.009, "fermi_level_below_the_valence_edge_eV": 0.187, "optical_mass_in_electron_masses": 0.307, "unscreened_plasma_energy_eV": 1.32}, "undoped_with_rigid_bands": {"fermi_level_below_the_valence_edge_eV": 0.187, "optical_mass_in_electron_masses": 0.306, "unscreened_plasma_energy_eV": 1.32, "states_at_the_fermi_level_per_eV_cm3": 3.2e+21}}, "band_at_the_fermi_surface": {"slope_over_the_undoped_band's": 0.9, "at_each_pair_of_k_points": [0.91, 0.9, 0.9, 0.9], "with_only_the_seven_nearest_put_down_to_the_array": 0.9, "with_the_array's_own_slowing": 0.81, "weight_kept_percent": 73, "on_the_dopant_percent": 8.4, "mostly_in_its_shell": "p", "on_the_replaced_atom_when_undoped_percent": 0.8}}, "LAK, a meta-GGA made for gaps and bonding": {"k_mesh": "5×5×5, through Γ", "spin": "It was started with a moment, and lost it.", "outcome": "Each dopant gives 1 free hole to the host's valence band, or 3.9×10²⁰ cm⁻³.", "undoped_gap_eV": 1.136, "gap_change_eV": -0.139, "conduction_edge": {"shift_eV": 0.026, "weight_kept_percent": 99, "on_the_dopant_percent": 0.6}, "valence_edge": {"shift_eV": 0.164, "weight_kept_percent": 74, "on_the_dopant_percent": 9.2, "split_between": [{"shift_eV": -0.332, "weight_percent": 24}, {"shift_eV": 0.165, "weight_percent": 74}]}, "free_holes": {"with_the_dopant": {"fermi_level_below_the_valence_edge_eV": 0.148, "fermi_level_below_the_conduction_edge_eV": 1.145, "optical_mass_in_electron_masses": 0.412, "unscreened_plasma_energy_eV": 1.14}, "undoped_in_a_uniform_background": {"gap_change_eV": 0.008, "fermi_level_below_the_valence_edge_eV": 0.163, "optical_mass_in_electron_masses": 0.353, "unscreened_plasma_energy_eV": 1.23}, "undoped_with_rigid_bands": {"fermi_level_below_the_valence_edge_eV": 0.163, "optical_mass_in_electron_masses": 0.352, "unscreened_plasma_energy_eV": 1.23, "states_at_the_fermi_level_per_eV_cm3": 3.7e+21}}, "band_at_the_fermi_surface": {"slope_over_the_undoped_band's": 0.85, "at_each_pair_of_k_points": [0.87, 0.85, 0.86, 0.85], "with_only_the_seven_nearest_put_down_to_the_array": 0.87, "with_the_array's_own_slowing": 0.73, "weight_kept_percent": 65, "on_the_dopant_percent": 10.0, "mostly_in_its_shell": "p", "on_the_replaced_atom_when_undoped_percent": 0.8}, "notes": ["The mass with the dopant is rough, and may change much with the cell, since the band keeps only 65% of its weight at the sampled k-points."]}, "agreement": "The methods agree on the number of free carriers. At the undoped lattice the gap narrows in HSE06, r²SCAN, TASK and LAK. Against the rigid bands', the optical mass rises in HSE06, r²SCAN, TASK and LAK."}, "run_times": ["PBEsol relaxation of a doped cell in VASP, 6 runs (64 atoms): 175 to 336 s each on 8 vCPUs (AMD EPYC, Intel Xeon).", "r²SCAN relaxation of a doped cell in VASP (64 atoms): 683 s on 16 vCPUs (AMD EPYC).", "r²SCAN relaxation of a doped cell in VASP, 3 runs (64 to 128 atoms): 738 to 1,057 s each on 32 vCPUs (AMD EPYC).", "r²SCAN bands of the doped cell in VASP, 2 runs (128 atoms): 1,860 to 3,047 s each on 32 vCPUs (AMD EPYC).", "r²SCAN stress of the doped cell in VASP (128 atoms): 3,047 s on 32 vCPUs (AMD EPYC).", "r²SCAN stress of the undoped cell in VASP (128 atoms): 2,045 s on 32 vCPUs (AMD EPYC).", "r²SCAN bands of the undoped cell in VASP (128 atoms): 1,024 s on 32 vCPUs (AMD EPYC).", "r²SCAN bands of the undoped cell with carriers in a uniform background in VASP (128 atoms): 1,368 s on 32 vCPUs (AMD EPYC).", "TASK bands of the doped cell in VASP (128 atoms): 3,672 s on 32 vCPUs (AMD EPYC).", "TASK bands of the undoped cell in VASP (128 atoms): 1,072 s on 32 vCPUs (Intel Xeon).", "TASK bands of the undoped cell with carriers in a uniform background in VASP (128 atoms): 1,362 s on 32 vCPUs (Intel Xeon).", "LAK bands of the doped cell in VASP (128 atoms): 3,686 s on 32 vCPUs (AMD EPYC).", "LAK bands of the undoped cell in VASP (128 atoms): 982 s on 32 vCPUs (AMD EPYC).", "LAK bands of the undoped cell with carriers in a uniform background in VASP (128 atoms): 1,482 s on 32 vCPUs (AMD EPYC).", "HSE06 bands of the doped cell in VASP (128 atoms): 17,947 s on 32 vCPUs (Intel Xeon).", "HSE06 bands of the undoped cell in VASP (128 atoms): 9,549 s on 32 vCPUs (Intel Xeon).", "HSE06 bands of the undoped cell with carriers in a uniform background in VASP (128 atoms): 14,796 s on 32 vCPUs (AMD EPYC)."]}